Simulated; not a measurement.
{"formula": "Ca3Ag4Zn4", "space_group": "C2/m", "property": "orbital make-up of the electronic states", "method": {"name": "r²SCAN, with Löwdin's projections of the states", "program": "our DFT code", "known_error": "In our tests on 61 crystals, our DFT code and VASP agreed within 0.05 eV on a centre and 1 point on a share nine times in ten, but another choice of orbitals often changes a share by 10 to 60% of itself, and typically moves a centre by 0.1 eV, or by 0.3 for an early metal's d and 0.7 for a metal's p."}, "notes": ["Our DFT code projects the states on free atoms' orbitals, made orthogonal by Löwdin's method, and our own script averages over energy, so counts and shares are approximate.", "A shell's centre is the mean energy of the middle 80% of its filled states, over all its element's atoms, and its marks are the means around their 10% and 90% points. Its count includes its share of the bonds, so a formally empty shell has one too.", "In our tests against measurement (in arXiv:1505.05245 and arXiv:2007.11150), r²SCAN put the d states of Zn and Cd 1.6 to 3.2 eV too high.", "Energies are from the Fermi level, and states are counted down to −12 eV, or −17 for Zn 3d. A shell may have gaps between its marks, so its centre is a mean and needn't be a level. Weight in a distant band can pull a mark far out, and the centre too.", "Densities of states are of both spins, and are converged to about 5%, except beside narrow peaks and in dips. Those at the Fermi level are averaged over about 0.1 eV, so beside a steep edge they take in its tail.", "The empty d shell of Ca is projected on for the shares, and not for the counts.", "The d shell of Ca is wide enough to take in part of the neighbours' states, so its weight at the Fermi level can be too high.", "The remaining notes are on the crystal's structure and ground state.", "The crystal's structure is within 0.1 Å of space group Immm."], "caution": "Some of these results are doubtful; see the notes after them.", "values": {"filled_shells": {"Ag 4d": {"electrons_per_atom": 9.9, "centre_eV": -5.2, "lower_mark_eV": -6.1, "upper_mark_eV": -4.5}, "Zn 3d": {"electrons_per_atom": 10.0, "centre_eV": -7.48, "lower_mark_eV": -7.7, "upper_mark_eV": -7.0}}, "states_at_the_fermi_level_per_eV_per_atom": 0.46, "mean_states_per_eV_per_atom_in_ranges_from_the_fermi_level": {"−1.5 to 0 eV": 0.35, "−0.3 to 0 eV": 0.45, "0 to 0.3 eV": 0.45, "0 to 1.5 eV": 0.5}, "shares_at_the_fermi_level_percent": {"Ca 3d": 30, "Ag 4d": 3, "the rest": 67}, "states_at_the_fermi_level_per_eV_per_atom_of_its_element": {"Ca 3d": 0.51, "Ag 4d": 0.032, "Zn 3d": 0.005}}, "structure": {"cell": {"a": 27.824, "b": 3.897, "c": 4.437, "beta": 98.93}, "sites": [["Ca", "2a", 0, 0, 0], ["Ca", "4i", 0.1466, 0, 0.6427], ["Ag", "4i", 0.309, 0, 0.8145], ["Ag", "4i", 0.4498, 0, 0.4518], ["Zn", "4i", 0.2547, 0, 0.2605], ["Zn", "4i", 0.4029, 0, 0.9063]], "relaxed_in": "r²SCAN", "starting_structure": "a calculated one from the Alexandria database"}, "ground_state": {"method": "r²SCAN", "program": "our DFT code", "energy_above_hull_meV_per_atom": 47, "magnetic_order": "none"}, "notes_on_the_results": {"notes": ["Within 1.5 eV of the Fermi level the density of states, per eV and atom and averaged over about 0.1 eV, is highest (0.55) at +0.50 eV. Within 1.5 eV of the Fermi level it is lowest (0.25) at the lower end of that range.", "The rest of the states lies in shells that aren't named, such as most elements' outer s, or in no orbital, as between the atoms. At the Fermi level it is so large that the named shells are a poor description. Most metals' empty p shells aren't projected on, so their neighbours' counts and shares take in part of that weight."]}, "run_times": {"this_property": ["Our DFT code, r²SCAN single point with density of states, 2 runs (11 atoms, 648 k-points, 4,335-point k-mesh for the density of states): 2.1 min each on 16 vCPUs (AMD EPYC).", "Of these, the runs added for the analysis of the shells (methods run: r²SCAN) used 34 vCPU-minutes.", "Of these, the runs added for the analysis of the Fermi level (methods run: r²SCAN) used 33 vCPU-minutes.", "A calculation may also rest on runs that weren't added for it."]}}